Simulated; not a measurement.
{"title": "Au dissolved in Pd₂Si", "series": ["Au in silicides, between the sites", "Au in silicides, on a metal's site", "Au in silicides, on a non-metal's site", "Guests in Pd₂Si, between the sites", "Guests in Pd₂Si, on the Pd site", "Guests in Pd₂Si, on the Si site"], "method": "Plane-wave PAW DFT in our DFT code, in a neutral periodic cell of the ideal crystal, of fixed size, at 0 K, with no zero-point energy or spin–orbit coupling. The learned potential PET-OMat-S 1.0 proposed starting structures, and gives none of the values. r²SCAN relaxed them with quicker settings: a 2×2×2 k-mesh, a smearing of 0.2 eV, coarser grids, larger cores for a host's late metals, and plane waves that fade out around 390 eV. r²SCAN's energies are single points at those structures, on a 6×6×5 mesh (interpolated from a coarser one) with that cutoff at 450 eV and a search for lower electronic and magnetic states, and are extrapolated from a smearing of 0.1 eV to none. PBEsol, RPBE and optB86b-vdW gave single points on the coarse mesh, with spin only where r²SCAN has moments and with those structures stretched to each one's own lattice, and take r²SCAN's correction for the mesh.", "definitions": "A solution energy is that of putting one guest atom in the crystal, and is positive where that costs energy. The guest comes from face-centred cubic Au. A removed host atom goes to a reservoir at either of two limits. Each is where the host meets that pure element (face-centred cubic Pd; diamond-cubic Si) or, if that comes first, where the other element's vacancies cost nothing. Each method has its own limits, which are named as in r²SCAN. These are outer bounds, which ignore antisites, the host's other compounds and any that the guest would form. A relaxation volume is by how much the defect would swell the crystal at a fixed shape (which the bulk modulus also assumes), from the cell's pressure. The strain energy is roughly what that swelling would take off the solution energy, and hasn't been taken off. A route's highest saddle includes the making of any vacancy, and so is its activation energy in equilibrium, along its easiest direction. Routes and sites that aren't listed aren't compared, and may be lower.", "known_errors": "These solution energies haven't been checked against measurements. Interstitials' barriers in compounds haven't been checked against measurements. In compounds, activation energies were on average 51% off the measured ones, and 9 of 10 were too high. That misses our mark for the values. In tests, a final mesh 1.6 times as dense moved 9 solution energies by 0.03 eV on average (0.9% of their size, and 0.06 eV at most). Cells of twice the size moved 15 solution energies by 0.05 eV on average (1.4% of their size, and 0.19 eV at most). VASP in our DFT code's place moved 9 solution energies by 0.01 eV on average (0.3% of their size, and 0.03 eV at most).", "doubts": ["Some of these results are doubtful; see the notes after them."], "host": {"name": "Pd₂Si", "structure": "Fe₂P type", "space_group": "P-62m (189)", "r²SCAN lattice constants, Å": [6.468, 6.468, 3.505], "r²SCAN bulk modulus, GPa": 194, "supercell": "108 sites, at least 11.2 Å from their images", "formation energy, eV per atom": {"r²SCAN": -0.69, "PBEsol": -0.76, "RPBE": -0.66, "optB86b-vdW": -0.67}, "r²SCAN mean Bader charges, e": {"Pd": -0.38, "Si": 0.77}, "r²SCAN chemical potentials, in eV from the pure elements'": {"Pd-rich": {"Pd": 0.0, "Si": -2.08}, "Si-rich": {"Pd": -1.04, "Si": 0.0}}}, "sites": {"on the Pd site": {"solution energy, eV": {"against pure Pd": {"r²SCAN": 0.96, "PBEsol": 0.88, "RPBE": 0.89, "optB86b-vdW": 0.89}, "Pd-rich": {"r²SCAN": 0.96, "PBEsol": 0.88, "RPBE": 0.89, "optB86b-vdW": 0.89}, "Si-rich": {"r²SCAN": -0.08, "PBEsol": -0.26, "RPBE": -0.1, "optB86b-vdW": -0.12}}, "agreement": "r²SCAN, PBEsol, RPBE and optB86b-vdW put its value against pure Pd from 0.88 to 0.96 eV, a spread of 8% of r²SCAN's value.", "in r²SCAN": {"guest's nearest atoms' distances, Å": {"Si": [2.63, 2.73, 2.74, 2.74, 2.74], "Pd": [2.79, 2.79, 2.85, 2.85, 2.85, 2.85]}, "guest's Bader charge, e": -0.34, "guest's Bader volume, Å³": 18.0, "guest's moment, μB": 0.0, "relaxation volume, Å³": 3.0, "those distances in the perfect crystal, Å": {"Si": [2.55, 2.65, 2.65, 2.65, 2.65], "Pd": [2.82, 2.82, 2.85, 2.85, 2.85, 2.85]}, "guest's distance from the site, Å": 0.01, "largest move of a host atom, Å": 0.09, "strain energy of the fixed cell, eV": 0.0, "atoms around the guest (x y z from it, Å)": "Si -2.63 0.00 0.00; Si 0.69 -1.90 -1.83; Si 0.69 -1.90 1.84; Si 0.69 1.91 -1.83; Si 0.69 1.91 1.84; Pd 2.18 0.00 -1.74; Pd 2.18 0.00 1.74; Pd -1.69 1.48 1.74; Pd -1.69 -1.48 -1.74; Pd -1.69 1.48 -1.75; Pd -1.69 -1.48 1.74; Pd -0.57 -3.40 0.00; Pd -0.57 3.40 0.00; Pd 2.67 -2.23 0.00; Pd 2.67 2.23 0.00", "each Wyckoff site's energy over the lowest, with the quicker settings, eV": [["3f", 0.23], ["3g", 0.0]]}}, "on the Si site": {"solution energy, eV": {"against pure Si": {"r²SCAN": 1.8, "PBEsol": 2.27, "RPBE": 1.71, "optB86b-vdW": 1.91}, "Pd-rich": {"r²SCAN": -0.28, "PBEsol": -0.02, "RPBE": -0.28, "optB86b-vdW": -0.11}, "Si-rich": {"r²SCAN": 1.8, "PBEsol": 2.27, "RPBE": 1.71, "optB86b-vdW": 1.91}}, "agreement": "r²SCAN, PBEsol, RPBE and optB86b-vdW put its value against pure Si from 1.71 to 2.27 eV, a spread of 31% of r²SCAN's value.", "in r²SCAN": {"guest's nearest atoms' distances, Å": {"Pd": [2.63, 2.63, 2.63, 2.83, 2.83, 2.83, 2.83, 2.83, 2.83], "Si": [3.21, 3.22]}, "guest's Bader charge, e": -0.29, "guest's Bader volume, Å³": 18.3, "guest's moment, μB": 0.0, "relaxation volume, Å³": 9.1, "those distances in the perfect crystal, Å": {"Pd": [2.41, 2.41, 2.41, 2.65, 2.65, 2.65, 2.65, 2.65, 2.65]}, "guest's distance from the site, Å": 0.0, "largest move of a host atom, Å": 0.29, "strain energy of the fixed cell, eV": 0.03, "atoms around the guest (x y z from it, Å)": "Pd 1.66 -2.04 0.00; Pd -2.59 -0.42 0.00; Pd 0.94 2.46 0.00; Pd -1.44 1.65 1.79; Pd -0.71 -2.08 1.78; Pd -1.44 1.65 -1.79; Pd -0.71 -2.08 -1.79; Pd 2.16 0.42 1.79; Pd 2.16 0.42 -1.79; Si 0.00 0.00 -3.21; Si 0.00 0.00 3.22", "each Wyckoff site's energy over the lowest, with the quicker settings, eV": [["2c", 0.0], ["1b", 1.52]]}}, "added, as an interstitial": {"solution energy, eV": {"r²SCAN": 0.68, "PBEsol": 0.88, "RPBE": 0.62, "optB86b-vdW": 0.79}, "agreement": "r²SCAN, PBEsol, RPBE and optB86b-vdW put it from 0.62 to 0.88 eV, a spread of 38% of r²SCAN's value.", "in r²SCAN": {"form": "The guest lies off the sites, 1.75 Å from the nearest. Empty or shared sites: Si (1.8 Å from the guest), Si (1.8 Å from the guest). An atom of Si (2.5 Å from the guest) lies off the sites, 2.4 Å from an atom of Pd. An atom of Si (2.5 Å from the guest) lies off the sites, 2.4 Å from an atom of Pd.", "guest's nearest atoms' distances, Å": {"Si": [2.51, 2.51], "Pd": [2.63, 2.63, 2.63, 2.93, 2.93, 2.93, 2.93, 2.94, 2.94]}, "guest's Bader charge, e": -0.5, "guest's Bader volume, Å³": 18.1, "guest's moment, μB": 0.0, "relaxation volume, Å³": 21.1, "atoms around the guest (x y z from it, Å)": "Si -0.02 0.00 -2.51; Si -0.02 0.00 2.51; Pd 2.53 -0.70 0.00; Pd -1.87 -1.84 0.00; Pd -0.69 2.54 0.00; Pd 1.49 1.78 -1.78; Pd 1.49 1.78 1.78; Pd 0.78 -2.19 -1.78; Pd 0.78 -2.19 1.78; Pd -2.31 0.41 -1.78; Pd -2.31 0.41 1.78", "strain energy of the fixed cell, eV": 0.18}}}, "compared": {"Pd-rich": {"lowest of these sites": {"r²SCAN": "Si site", "PBEsol": "Si site", "RPBE": "Si site", "optB86b-vdW": "Si site"}, "each route's highest saddle over the guest on its lowest site, eV": {"as an interstitial": {"r²SCAN": 4.33, "PBEsol": 4.51, "RPBE": 3.97, "optB86b-vdW": 4.33}, "by Pd vacancies": {"r²SCAN": 3.8, "PBEsol": 3.7, "RPBE": 3.52, "optB86b-vdW": 3.61}}, "lowest of these routes": {"r²SCAN": "by Pd vacancies", "PBEsol": "by Pd vacancies", "RPBE": "by Pd vacancies", "optB86b-vdW": "by Pd vacancies"}}, "Si-rich": {"lowest of these sites": {"r²SCAN": "Pd site", "PBEsol": "Pd site", "RPBE": "Pd site", "optB86b-vdW": "Pd site"}, "each route's highest saddle over the guest on its lowest site, eV": {"as an interstitial": {"r²SCAN": 4.13, "PBEsol": 4.75, "RPBE": 3.8, "optB86b-vdW": 4.34}, "by Pd vacancies": {"r²SCAN": 1.53, "PBEsol": 1.65, "RPBE": 1.36, "optB86b-vdW": 1.6}}, "lowest of these routes": {"r²SCAN": "by Pd vacancies", "PBEsol": "by Pd vacancies", "RPBE": "by Pd vacancies", "optB86b-vdW": "by Pd vacancies"}}}, "notes_on_the_results": {"doubts": ["The route as an interstitial has doubts, which its own record lists."]}, "run_times": ["r²SCAN relaxation of the perfect supercell, in our DFT code (108 atoms): 83 s on 16 vCPUs (AMD EPYC).", "r²SCAN single points at the full cutoff, on the fine mesh with a search for lower electronic states, and on the coarse mesh, in our DFT code, 6 runs (108 to 109 atoms): 28 to 39 s each on one H100.", "single points in PBEsol, RPBE, optB86b-vdW, in our DFT code, 4 runs (108 to 109 atoms): 10 to 20 s each on one H100.", "relaxations of a reference crystal or molecule in each functional, in our DFT code, 8 runs (1 to 9 atoms): 6 to 83 s each on 8 vCPUs (AMD EPYC, Intel Xeon).", "a search for single sites' forms with the learned potential PET-OMat-S 1.0, which only proposes structures, 2 runs (108 atoms): 110 to 210 s each on 4 vCPUs (AMD EPYC, Intel Xeon).", "r²SCAN relaxations of one site, in our DFT code, 2 runs (108 atoms): 260 to 368 s each on 8 vCPUs (Intel Xeon 6975P-C, Intel Xeon Platinum 8488C).", "a search for forms and paths with the learned potential PET-OMat-S 1.0, which only proposes structures, 2 runs (109 atoms): 1,025 to 2,046 s each on 8 vCPUs (AMD EPYC).", "a stretch of the search for the lowest path, which is many r²SCAN relaxations and elastic bands, in our DFT code, 2 runs (109 atoms): 407 to 783 s each on one H100.", "a search for forms and paths with the learned potential PET-MAD-S 1.6, which only proposes structures (109 atoms): 2,390 s on 8 vCPUs (AMD EPYC)."]}